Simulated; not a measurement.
{"formula": "Ba2AlNbO6", "space_group": "Fm-3m", "property": "point defect", "of": {"defect": "Al vacancy"}, "method": {"name": "HSE06 supercell at one k-point, with the atoms held where r²SCAN left them after a search in PBEsol, and corrected for its size", "program": "VASP 6.6.1, with our DFT code for the band gap and the permittivities, and pydefect 0.10.1 for the correction"}, "notes": ["VASP then ran HSE06 on six of the defect's structures and on the perfect cell, with the atoms held. Those are the states that were stable in r²SCAN or might become so, and the hybrid hasn't tested any other charge. The valence-band top is the perfect cell's highest level, moved by r²SCAN's step from its k-point to the true top, and the gap of 4.5 eV is HSE06's by our DFT code.", "At a charge of −1 or above, the vacancy's holes can bond the anions around it in many ways. So further starting structures brought those anions together, or moved one towards the empty site. The most promising new structures, if any, were also relaxed in r²SCAN, and count where it finds them clearly lower. A still lower one isn't ruled out.", "Only the nearest neighbours are listed, so longer bonds may be left out.", "In such a compound of Nb, HSE06's gap may be too wide as well as too narrow, and the levels' depths err with it.", "The remaining notes are on the crystal's structure and ground state.", "In a wide-gap oxide of Ti, V, Nb, Ta, Mo or W, the gap in r²SCAN is typically 0 to 15% below the measured edge of absorption, by our tests."], "caution": "Some of these results are doubtful; see the notes after them.", "values": {"host_band_gap_eV": 4.49, "stable_charges": [2, 1, -3], "further_charges_may_be_stable": true, "transition_levels": [{"charges": "+2/+1", "above_valence_band_eV": null, "below_conduction_band_eV": null}, {"charges": "+1/-3", "above_valence_band_eV": 0.91, "below_conduction_band_eV": 3.58}]}, "structure": {"cell": {"a": 7.976}, "sites": [["Ba", "8c", 0.25, 0.25, 0.25], ["Al", "4a", 0, 0, 0], ["Nb", "4b", 0.5, 0.5, 0.5], ["O", "24e", 0.2476, 0, 0]], "relaxed_in": "r²SCAN", "starting_structure": "a calculated one from the Alexandria database"}, "ground_state": {"method": "r²SCAN", "program": "our DFT code", "energy_above_hull_meV_per_atom": 10, "magnetic_order": "none"}, "notes_on_the_results": {"notes": ["Charges from +3 to −3 were calculated, in a supercell of 60 atoms whose images lie 9.8 Å apart. There, at one mean-value k-point, away from Γ, VASP relaxed 35 defect structures with PBEsol, and then, with r²SCAN, the best at each charge that the defect held. A relaxation stops, often at its first step in the second functional, once it is predicted to gain under 4 meV more in the first or 8 meV in the second, and that gain is counted. One that runs out of steps may have up to 50 meV left. The size correction (after Kumagai and Oba) uses a static permittivity of 28.", "A hybrid can put a charge's structures and spins in another order than r²SCAN does, and tends to favour bonds between anions. So any other one that r²SCAN had relaxed was to be repeated too, if by r²SCAN's differences of energy it would come within 0.2 eV of being stable in HSE06, within 0.5 eV at a charge that HSE06 hadn't yet run, or within 0.8 eV where it has more such bonds than r²SCAN's choice. That added one run, at a charge of +1, but that changes none of the stable states.", "As the Fermi level rises through the gap, the defect's charge goes from +2 to +1, then −3. (+1/−3) lies 0.91 eV above the valence-band top and 3.58 eV below the conduction-band bottom. It takes more than one electron at once (negative U), and there the charge 0 lies 0.20 eV higher, −1 lies 1.03 eV higher and −2 lies 0.42 eV higher.", "At a charge of −3, its 6 nearest O (at first 1.97 Å away) move about 0.2 Å outwards. At a charge of +1, one O atom nearby moves 1.6 Å towards the site, and then has 2 O at 1.47 Å. At a charge of +2, with one unpaired electron and 89% of the atoms' spin on three O, one O atom nearby moves 1.6 Å towards the site, and then has 2 O at 1.37 Å.", "At a charge of +2, HSE06 leaves a force of 1.8 eV/Å, net of any in the perfect cell, on an atom, so that state might gain up to some tenths of an eV by relaxing.", "Where this defect's charge is +2 or +1, an atom has left its site, or a carrier lies some way off, so the defect has no clear centre. The size correction's point charge is then put at whichever of several places, among the defect's parts, makes the correction largest. One point charge describes so extended a defect only roughly, so those energies and their levels are less sure.", "The study in r²SCAN has these doubts, which the hybrid hasn't tested. With the Fermi level at the valence-band top, Nb on Al's site and a distant vacancy of Nb together may cost less, so there this vacancy may turn into such a pair.", "At one or more charges, the potentials at the distant atoms, on which the correction for the supercell's size is aligned, disagree among themselves. So that correction is unusually uncertain there, and the values that it's likeliest to spoil aren't given."], "on_the_method": {"known_error": "This sort of defect wasn't checked systematically, but donors' levels deeper than 0.1 eV were 0.3 eV from measured ones on average, and anion vacancies' 0.5 eV."}}, "run_times": {"this_property": ["Our DFT code, r²SCAN single point (10 atoms, 4×4×4 k-mesh): 4 s on 4 vCPUs (AMD EPYC).", "Our DFT code, HSE06 single point (10 atoms, 4×4×4 k-mesh): 10 s on 16 vCPUs (AMD EPYC).", "Our DFT code, r²SCAN single point with band energies (10 atoms, 5×5×5 k-mesh, bands at 4 k-points): 6 s on 4 vCPUs (AMD EPYC).", "Our DFT code, r²SCAN DFPT Γ-point phonons, permittivity and Born charges with their ground state (10 atoms, 4×4×4 k-mesh, further k-points of its own for the field's response): 22 s on 4 vCPUs (AMD EPYC).", "pydefect, finite-size charge corrections, 45 runs: 1 to 4 s each on 4 vCPUs, summing to 97 s.", "Its runs, timed or not, include those on the perfect crystal, and the semilocal search for the defect's structures."]}}